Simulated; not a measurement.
{"formula": "Ag2NiTi2Se6", "space_group": "P-31m", "property": "altermagnetism and spin splitting", "method": {"name": "r²SCAN", "program": "dft", "known_error": "Its classing of a given order agreed with a second analysis for all 137 antiferromagnets in our tests, so it is as sure as the calculated order and structure."}, "notes": ["The remaining notes are on the crystal's structure and ground state.", "r²SCAN's large moments can open a gap in a chalcogenide or pnictide of Fe, Co or Ni that is really a metal, as FeSe is, though a real gap may also be over twice as wide.", "r²SCAN can choose the wrong magnetic order, or give one to a crystal that really has none."], "structure": {"cell": {"a": 6.362, "c": 6.576}, "sites": [["Ag", "2c", "1/3", "2/3", 0], ["Ni", "1b", 0, 0, 0.5], ["Ti", "2d", "1/3", "2/3", 0.5], ["Se", "6k", 0.3259, 0, 0.2807]], "relaxed_in": "r²SCAN", "starting_structure": "a calculated one from the Alexandria database"}, "values": {"is_altermagnet": false, "largest_spin_moment_within_a_sphere_μB": 1.26}, "ground_state": {"method": "r²SCAN", "program": "dft", "energy_above_hull_meV_per_atom": 52, "magnetic_order": "antiferromagnetic"}, "notes_on_the_results": {"notes": ["In the calculated order, spins are parallel out to 6.36 Å, and opposed in all of the Ni–Ni pairs at 6.58 Å and in all at 9.15 Å. The real crystal's pattern can be another.", "It isn't an altermagnet, since a translation takes one spin's atoms to the other's, which makes the two spins' bands the same at every k-point. None of the orders that were searched is one."]}}